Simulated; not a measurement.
{"step": "SiCl2OCH(CH2N(CH3)2)(CH3)* → dmap* + SiCl2*", "abbreviations": {"dmap": "1-dimethylamino-2-propoxide, C5H12NO"}, "face": "NiSi(111)", "about": "Part of a network of reactions for the thermal atomic layer deposition of NiSi on itself. The slab was cut from the crystal at rev-vdW-DF2's lattice (a = 5.156, b = 3.364, c = 5.600 Å), and is 8.2 Å thick, with its lowest 57% of atoms held and Ni and Si outermost. In rev-vdW-DF2 it had the lowest surface energy, by only 1 to 3%, of 39 endings of 9 low-index faces that aren't polar, each in its smallest cell, at chemical potentials midway between those of the film's equilibria with its two neighbouring solids. In rev-vdW-DF2's tests of this slab with Cl, CO and an adatom, a finer k-mesh than the energies' moved an energy of adsorption by up to 0.01 eV (0.8%), a wider cell (where the site was the same) by 0.009 eV (0.7%), and more held layers by 0.03 eV (2.3%), where the percentages are of those energies' mean size.", "method": "Plane-wave PAW DFT in our DFT code. rev-vdW-DF2 made the structures and vibrations, from starts that learned potentials proposed, and r²SCAN+rVV10, optB88-vdW and RPBE are single points on those structures. optB88-vdW is close kin to rev-vdW-DF2, so their agreement shows little, and RPBE has no dispersion, so it binds large fragments too weakly. A star marks what is adsorbed. Each fragment is alone in its cell on a clean face, where a film that grows is crowded and rough. Energies are electronic, with no zero-point energy unless they say so. The slab is Ni56Si64, with its lowest 68 atoms held, in a cell of 1.54 nm² by 25 Å, with a dipole correction. Its k-mesh is 2×2 shifted for structures and 3×3 shifted for energies, which are extrapolated from a Gaussian smearing of 0.2 eV. Each energy had a search for lower electronic states. rev-vdW-DF2's also tested for a magnet, and the other methods have spin only where it found one. Wavenumbers are with the slab held still, so by the reduced mass the stretch of a bond to one of its atoms is too low, by up to about half where that atom is much the lighter. Reactants and products are each at their lowest found, and apart, from runs that aren't among those timed here. Atoms count as bonded within 1.22 times the sum of their covalent radii plus 0.1 Å, and hollows of different stacking aren't told apart.", "search": "The learned potential PET-MAD began 18 scans and 40 guesses with the bonds half made, and refined the lowest, which it also tried at 24 other places. Another learned potential climbed from 32 copies of the lowest tops. DFT tried 3 of the lowest paths, and a lower one may exist. Moves between sites and conformers are taken to be faster than the step. One calculator jumped between all these structures, which is the likely cause of any warning on its trajectory's energy.", "known_errors": ["Against 15 barriers of small molecules on Ru, Rh, Ir and NiAl, derived from measurements (three are those of functionals that match molecular beams, one of them RPBE), the mean absolute error was 0.41 eV (46% of the mean size) in rev-vdW-DF2, 0.50 (55%) in r²SCAN+rVV10, 0.35 (39%) in optB88-vdW and 0.16 (18%) in RPBE. On average rev-vdW-DF2 put the 7 from the gas 0.56 eV (77%) too low, the 5 splittings on the surface 0.29 eV (31%) too low and the 3 recombinations 0.28 eV (22%) too high. In rev-vdW-DF2, 29 differences between them of over 0.2 eV (0.87 on average) were 58% off, and 86% had the right sign. So rev-vdW-DF2 missed our pass mark (0.2 eV and 25%, with differences under 50% off and 85% right in sign). RPBE met it. Trends between faces are barely tested. No measured case had a halogen, a precursor or a large ligand, or was on Mo or a silicide.", "A random 162 steps were searched again on PET-MAD alone, about three times as hard and from another seed. In rev-vdW-DF2 its top was over 0.1 eV lower (about 14% of a typical barrier) in 24, and that much higher in 11. Only 10 of the lower ones were converged saddles that lead to the products, and those were at most 0.5 eV lower.", "As a test of the program alone, VASP made r²SCAN+rVV10 single points on the same structures for 1099 steps of smaller fragments without spin. Its barriers differed from our DFT code's by a mean 0.004 eV (0.6% of their mean size), and by at most 0.03."], "outcome": "The top is a saddle that was converged on DFT's forces, with a negative curvature along its mode. DFT relaxations from its two sides gave the structures before and after it. Those could stop at 0.05 eV/Å, so either may be a shelf and no true minimum.", "top_above_the_reactants_eV": {"rev-vdW-DF2": 0.43, "r²SCAN+rVV10": 0.44, "optB88-vdW": 0.43, "RPBE": 0.48, "range": "0.05 eV, 11% of their mean size (0.01 eV without RPBE)"}, "reaction_energy_eV": {"rev-vdW-DF2": -0.27, "r²SCAN+rVV10": -0.31, "optB88-vdW": -0.3, "RPBE": -0.5, "range": "0.23 eV, 67% of their mean size (0.04 eV without RPBE)", "signs": "agree"}, "rates": {"about": "By transition-state theory, at kT/h over the highest in free energy of the top and the two sides, with no tunnelling, diffusion or count of equivalent paths. Where two fragments meet, a constant is per site, and is to be multiplied by both coverages. The adsorbate's atoms vibrate harmonically on a rigid slab, with imaginary modes and those under 50 cm⁻¹ raised to that, which understates the entropy of what is loosely bound.", "°C": [200, 300, 400], "forward": {"rev-vdW-DF2_zero_point_change_to_the_top_eV": -0.01, "rev-vdW-DF2_prefactor_over_the_top_at_300_°C_per_s": "2.1e+12", "log10_rate_constant_per_s": {"rev-vdW-DF2": [7.8, 8.6, 9.2], "r²SCAN+rVV10": [7.7, 8.5, 9.1], "optB88-vdW": [7.8, 8.6, 9.2], "RPBE": [7.3, 8.2, 8.8], "range": [0.5, 0.4, 0.4], "range_without_RPBE": [0.1, 0.1, 0.1]}}, "backward": {"rev-vdW-DF2_zero_point_change_to_the_top_eV": 0.0, "rev-vdW-DF2_prefactor_over_the_top_at_300_°C_per_s": "1.1e+12", "log10_rate_constant_per_s": {"rev-vdW-DF2": [4.6, 5.9, 6.8], "r²SCAN+rVV10": [4.0, 5.4, 6.4], "optB88-vdW": [4.3, 5.6, 6.6], "RPBE": [1.5, 3.4, 4.7], "range": [3.1, 2.5, 2.1], "range_without_RPBE": [0.6, 0.5, 0.4]}}}, "in_rev-vdW-DF2": {"apart": {"SiCl2OCH(CH2N(CH3)2)(CH3)*": "N to 1 Si; Si to 1 Ni", "dmap*": "O to 1 Si; N to 1 Si", "SiCl2*": "Si to 2 Si"}, "along_the_path": {"before": {"eV_against_the_top_on_the_structures_mesh": -0.34, "parting_O19–Si20_Å": 1.71, "bonded": "N to 1 Si; Si to 1 Ni"}, "top": {"eV_against_the_top_on_the_structures_mesh": 0.0, "parting_O19–Si20_Å": 2.24, "bonded": "N to 1 Si; O to 1 Si; Si to 1 Ni and 1 Si"}, "after": {"eV_against_the_top_on_the_structures_mesh": -0.3, "parting_O19–Si20_Å": 3.35, "bonded": "N to 1 Si; O to 1 Si; Si to 1 Ni and 1 Si"}}, "at_the_top": {"bonds_to_the_slab_Å": {"N10–Si(s)": [2.08], "O19–Si(s)": [1.8], "Si20–Ni(s)": [2.18], "Si20–Si(s)": [2.57]}, "own_bonds_Å": {"C1–C5": 1.53, "C5–C7": 1.53, "C7–N10": 1.51, "N10–C11": 1.49, "N10–C15": 1.5, "C5–O19": 1.45, "O19–Si20": 2.24, "Si20–Cl21": 2.1, "Si20–Cl22": 2.1}, "bader_charge_e": -0.58, "bader_charges_e": {"C1": 0.01, "C5": 0.47, "C7": 0.25, "N10": -1.1, "C11": 0.27, "C15": 0.26, "O19": -1.31, "Si20": 1.69, "Cl21": -0.74, "Cl22": -0.74}, "work_function_eV": {"clean": 4.92, "with_it": 4.04}, "d_band_centre_of_the_bonded_atoms_when_clean_eV": -2.01, "largest_move_of_a_slab_atom_Å": 0.35, "wavenumbers_cm-1": "167i 41 67 82 96 114 118 131 144 155 182 197 216 239 242 259 294 320 334 347 386 443 478 487 502 510 549 794 822 888 904 961 997 1029 1074 1080 1118 1157 1165 1211 1281 1298 1350 1356 1368 1385 1405 1418 1424 1434 1434 1442 1442 1458 2903 2933 2937 2940 2945 2954 3007 3014 3021 3038 3042 3088", "structure_Å": "C1 0.00 0.00 3.33; H2 -0.53 -0.62 2.59; H3 -0.56 0.93 3.46; H4 0.02 -0.54 4.29; C5 1.42 0.31 2.86; H6 1.93 0.93 3.61; C7 2.18 -1.00 2.69; H8 2.27 -1.43 3.71; H9 1.61 -1.72 2.08; N10 3.57 -0.97 2.11; C11 4.38 0.17 2.63; H12 5.42 0.03 2.32; H13 4.31 0.20 3.73; H14 4.00 1.11 2.22; C15 4.24 -2.23 2.56; H16 4.33 -2.21 3.66; H17 5.23 -2.30 2.11; H18 3.63 -3.10 2.25; O19 1.41 1.15 1.67; Si20 1.57 3.38 1.73; Cl21 0.08 3.74 3.16; Cl22 3.28 3.34 2.95; Si(s) 3.62 -0.96 0.03; Si(s) 0.70 0.84 0.04; Ni(s) 1.09 3.15 -0.38; Si(s) 2.34 5.21 0.10"}}, "notes": ["Whatever has over nine atoms other than H is in a wider cell than the rest. Each energy is taken against its own cell's clean slab."], "run_times": ["a search for a fragment's poses with the learned potential PET-MAD (142 atoms): 941 s on 16 vCPUs (AMD EPYC).", "a search for a step's saddles with the learned potential PET-MAD (142 atoms): 1,221 s on 16 vCPUs (Intel Xeon).", "rev-vdW-DF2 search for a saddle and its ends in our DFT code, with the learned potential PET-MAD choosing the steps (142 atoms): 1,160 s on 16 vCPUs (AMD EPYC).", "rev-vdW-DF2 relaxation of a slab in our DFT code (120 atoms): 55 s on 16 vCPUs (AMD EPYC).", "rev-vdW-DF2 single point on a slab in our DFT code, with a search for lower electronic states, 2 runs (120 atoms): 33 to 584 s each on 16 vCPUs (AMD EPYC).", "r²SCAN+rVV10 single point on a slab in our DFT code, with a search for lower electronic states, 2 runs (120 to 142 atoms): 273 to 370 s each on 16 vCPUs (AMD EPYC).", "optB88-vdW single point on a slab in our DFT code, with a search for lower electronic states, 2 runs (120 to 142 atoms): 115 to 156 s each on 16 vCPUs (AMD EPYC, Intel Xeon).", "RPBE single point on a slab in our DFT code, with a search for lower electronic states, 2 runs (120 to 142 atoms): 70 to 73 s each on 16 vCPUs (AMD EPYC).", "searches for saddles and their ends with a learned potential, and not DFT (142 atoms): 19 s on one shared H100.", "a run of our DFT code that needed more memory (142 atoms): 1,739 s on 16 vCPUs (Intel Xeon).", "rev-vdW-DF2 single point on a slab in our DFT code, with a search for lower electronic states (142 atoms): 798 s on 32 vCPUs (Intel Xeon).", "rev-vdW-DF2 force constants of an adsorbate by finite differences in our DFT code, 4 runs (142 atoms): 1,008 to 1,873 s each on 16 vCPUs (AMD EPYC, Intel Xeon)."]}